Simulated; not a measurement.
{"formula": "Y6Sn2SbSe3", "space_group": "C2/m", "property": "Mössbauer parameters", "of": {"nucleus": "119Sn"}, "method": {"name": "r²SCAN+rVV10", "program": "dft", "known_error": "In our tests its isomer shifts missed 27 measured ones by 0.12 mm/s on average, and its splittings were typically a quarter off, and too large for tin(II)."}, "notes": ["The parameters are for atoms at rest. Velocities are for the γ ray of 23.87 keV. The splitting has the sign of eQVzz, for the excited level's tabulated quadrupole moment Q of −132 mb (Stone, IAEA, INDC(NDS)-0833, 2021).", "The isomer shift is against CaSnO₃ or SnO₂, from the density at the nucleus by a straight line that is fitted to the measured shifts of 27 sites. How well it ranks similar crystals hasn't been tested.", "Spin–orbit coupling is left out, which can move the gradients at and beside Sn and Sb. In our tests it moved some heavy elements' by next to nothing, and Bi's in Bi₂Se₃ by over half."], "structure": {"cell": {"a": 18.461, "b": 4.242, "c": 8.466, "beta": 103.04}, "sites": [["Y", "4i", 0.1657, 0, 0.5857], ["Y", "4i", 0.1687, 0, 0.0833], ["Y", "4i", 0.4992, 0, 0.7448], ["Sn", "4i", 0.3331, 0, 0.6666], ["Sb", "2a", 0, 0, 0], ["Se", "2c", 0, 0, 0.5], ["Se", "4i", 0.3347, 0, 0.1663]], "relaxed_in": "r²SCAN+rVV10", "starting_structure": "a calculated one from the Alexandria database"}, "values": {"sites": {"Sn": {"isomer_shift_mm_per_s": 1.88, "quadrupole_splitting_mm_per_s": -0.03}}}, "ground_state": {"method": "r²SCAN+rVV10", "program": "dft", "energy_above_hull_meV_per_atom": 23, "magnetic_order": "none"}, "notes_on_the_results": {"notes": ["At Sn, a coarser mesh of k-points changes the quadrupole splitting by 0.01 mm/s.", "So its gradient, in 10²¹ V/m², isn't given as a value: Vzz = +0.31 along b and η = 0.63.", "By Löwdin's projections, Sn's valence shell holds 1.36 s and 3.36 p electrons, of which the p orbital along the axis of Vzz holds 1.10 electrons, and the two across it 1.13 each on average. These counts move charge from anions to cations, so they compare only between sites with like neighbours, and to about 0.03 electron. In our tests an imbalance of under 0.2 electron followed the gradient poorly. In a few test crystals an s electron was worth about +3.6 mm/s of shift, and a p electron −0.4."]}, "run_times": {"this_property": ["r²SCAN+rVV10 single point with electric field gradients, 2 runs (12 atoms): 20 s (288 k-points) and 30 s (648 k-points) on 16 vCPUs (AMD EPYC).", "r²SCAN+rVV10 single point (12 atoms, 288 k-points): 26 s on 16 vCPUs (AMD EPYC).", "Together these used 20 vCPU-minutes."]}}